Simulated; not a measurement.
{"formula": "RbZnIF2", "space_group": "Cmcm", "property": "refractive index and optical absorption", "method": {"name": "r²SCAN+rVV10 by independent particles, moved to HSE06's gap, without excitons, local fields, phonons or spin–orbit coupling", "program": "dft", "known_error": "In our tests on 54 crystals with direct gaps over 1.2 eV, it missed the refractive index measured below the gap by 3% on average, while Abbe numbers were about a quarter too high, and absorption near the edge was often only half the measured."}, "notes": ["If p, d or f levels of I form a band edge, spin–orbit coupling mixes them, which can brighten a weak or forbidden transition, though not one that parity forbids, and can shrink the spread between polarisations.", "The onsets rest on HSE06's gap, which is too narrow in such halides, and leave out excitons, which lower a real edge and so take back part of that error. In our tests on five, that gap lay from 1.5 eV under the measured edge of absorption to 0.3 above it.", "The remaining notes are on the crystal's structure and ground state.", "The gap of a halide in r²SCAN+rVV10 is typically 25 to 35% too narrow, by our tests.", "With spin–orbit coupling a gap in r²SCAN+rVV10 is usually too narrow, so it needn't be nearer the real one than the gap without."], "caution": "Some of these results are doubtful; see the notes after them.", "values": {"refractive_index_at_long_wavelengths": 1.65, "electronic_permittivity": 2.71, "refractive_index_at_589_nm": 1.67, "refractive_index_at_589_nm_by_polarisation": {"along a": 1.64, "along b": 1.73, "along c": 1.64}, "birefringence_at_long_wavelengths": 0.082, "birefringence_at_589_nm": 0.092, "abbe_number": 35, "onset_of_direct_absorption_at_1_per_μm_eV": 4.52, "onset_above_band_gap_eV": 0.18, "onset_of_direct_absorption_at_10_per_μm_eV": 6.05, "direct_absorption_at_589_nm_per_μm": 0, "efficiency_of_an_ideal_solar_cell_0.5_μm_thick_by_direct_absorption_percent": 0.0}, "structure": {"cell": {"a": 6.7, "b": 13.595, "c": 5.688}, "sites": [["Rb", "4c", 0, 0.1081, 0.25], ["Zn", "4c", 0, 0.5396, 0.25], ["I", "4c", 0, 0.7291, 0.25], ["F", "8e", 0.3041, 0, 0]], "relaxed_in": "r²SCAN+rVV10", "starting_structure": "a calculated one from the Alexandria database"}, "ground_state": {"method": "r²SCAN+rVV10", "program": "dft", "energy_above_hull_meV_per_atom": 82, "magnetic_order": "none"}, "notes_on_the_results": {"notes": ["Every transition is moved up by 0.76 eV, which makes the least direct gap 4.36 eV, as in HSE06. The band gap in HSE06 is 4.34 eV, and without phonons nothing is absorbed between the two.", "The transition across r²SCAN+rVV10's least direct gap, at Γ, is weak: its Kane energy 2|p|²/m is 0.64 eV, as a mean over polarisations (1.9 along a, 0.00 along b and 0.00 along c). The first transition at that point whose mean Kane energy is 1 eV or more lies 1.08 eV higher.", "Some polarisation reaches 1 per μm at 4.40 eV, and at 5.37 eV all of them do, a spread of 0.97 eV. By axis, it is first reached at 4.40 eV along a, 5.37 eV along b and 4.51 eV along c.", "Up to 11 eV, the mean ε₂, smoothed by 0.1 eV, has peaks of 4.5 at 8.0 eV and 3.4 at 9.6 eV.", "Spin–orbit coupling, which is left out, narrows the least direct gap by 0.28 eV, and may move the onsets by as much."]}, "run_times": {"this_property": ["HSE06 single point with band energies (10 atoms, 32 k-points, bands at 2 k-points): 12 s on 16 vCPUs (AMD EPYC).", "r²SCAN+rVV10 single point with independent-particle optics (10 atoms, 80 k-points, 40-point k-mesh for the optics, 100 bands, k·p interpolation between the k-points): 74 s on 4 vCPUs (Intel Xeon).", "r²SCAN+rVV10 single point with independent-particle optics (10 atoms, 80 k-points, 1 k-point for the optics, 24 empty bands): 44 s on 4 vCPUs (Intel Xeon).", "Together these used 11 vCPU-minutes."]}}